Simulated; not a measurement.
{"film": "amorphous Ga–Zn oxide (Ga:Zn = 1:5)", "defect": "one H in an oxygen vacancy", "method": "Plane-wave PAW DFT in VASP 6.6.1, with the potentials In_d, Ga_d_GW, Zn, O and H, at 450 eV, in a periodic amorphous cell of about 72 metal atoms, made self-consistent at the one k-point (¼, ¼, ¼). Each run begins with a rough one in PBEsol, which in a charged cell gives a BRMIX warning, as it starts from neutral atoms. Every run is a single point at a structure that r²SCAN relaxed in our DFT code, in a cell that a learned potential had quenched. A defect's structure is a minimum from a search about one site. It needn't be the lowest there, nor its charge the stable one. The cell has one defect for about 100 O, and a uniform background cancels any charge. Its O are matched to the perfect film's by the least movement, which also names any vacant site, and a distance from the defect is from the nearest of that site and its H. r²SCAN and LAK are meta-GGAs, and HSE06 is a screened hybrid. A quadrupole coupling, as NMR sees it, is C_Q = eQV_zz/h, where V_zz is the largest principal value in size of the electric field gradient at the nucleus, with the atoms at rest and no spin. η is that tensor's asymmetry, from 0 to 1, and near 1 the sign of C_Q means little. Q is 2.85783 for ²H, −25.58 for ¹⁷O, 772 for ¹¹⁵In, 107 for ⁷¹Ga and 122 for ⁶⁷Zn, in mb (Pyykkö, Mol. Phys. 116, 1328, 2018), the last good to 8%. The cores are frozen, so their polarisation is left out. The atoms described are any H, any hydroxyl's O, the nearest metal to any H on metal and, where electrons are trapped, the nearby metal or pair of metals whose spheres gain most s electrons in r²SCAN. Beside an H, those must also match the metals that hold the electrons in our DFT code. If that leaves no O or no metal, the most changed one is added, which is that within 4 Å whose 1s level the defect moves most, up or down. In, Ga and Zn count as bonded to O within 2.65, 2.35 and 2.5 Å, and to H within 2.45, 2.2 and 2.25, and H to O within 1.3.", "film's_making": "The film is modelled by 7 cubic, periodic and stoichiometric cells of 150 atoms, with no surface and no hydrogen of their own. A learned potential cooled each from a melt, at 30 K/ps from 1,900 to 700 K, at no pressure. Most compositions were cooled more slowly, but those like this one then tend to crystallise. 1 more of this film's cells was dropped for beginning to crystallise. r²SCAN relaxed the cells to zero pressure, though a cube keeps a shear stress of about 1 GPa, and aged them: it put a vacancy (neutral, and +2) or a proton at each O, or a hydride beside each metal atom, relaxed, undid that and relaxed again, and kept any form that was over 0.04 eV lower with no O–O or metal–metal bond. A wider search can still find lower ones. A sputtered or ALD film isn't made so, and its structure may differ.", "known_errors": "Against PySCF's r²SCAN with all electrons in 11 small molecules, the gradients at In, Ga and Zn were on average 10 to 12% too small with the usual potentials, and 2 to 4% with semicore ones, which free the next s and p shells. With either they were about 4% too small at O, and 3% too large at H. In four cells of amorphous InGaZnO₄, semicore potentials raised In's by 10%, Ga's by 9% and Zn's by 4%. No value here is corrected for that. In five defects' cells with the usual potentials, a cutoff of 600 eV or four k-points moved an element's in r²SCAN by under 1% on average. No larger cell was tried, and no second code has repeated a film.", "lab_check": "Against seven measured couplings of Zn, Ga and O in crystalline oxides and hydroxides, r²SCAN's median miss was 20%, which misses our bar of 15%, LAK's 20% and HSE06's 18%. r²SCAN's were 20 to 26% too small at three Ga, 43% at the one Zn, and up to 17% too large at three O. With semicore potentials, which we tried afterwards, its median miss was 18%. We found none at In or H, or in a film.", "series": "Quadrupole couplings: single H atoms in oxygen vacancies in amorphous Ga–Zn oxide (Ga:Zn = 1:5)", "cell": {"name": "cell 5, site 116", "atoms_with_no_defect": "Ga12 Zn60 O78", "side_Å": 12.34, "film's_density_g/cm³": 5.27}, "charge": "−1", "hydrogen_is": "H on metal", "metals_about_the_vacant_site_in_the_perfect_film": "GaZn3", "atoms_within_4_Å_of_the_defect_or_described_below,_by_their_numbers_in_this_cell,_xyz_in_Å": "the vacant site: 0.92 -0.03 -0.30; H 149: 0.00 0.00 0.00; Ga 1: 0.18 -1.58 -0.01; O 96: 1.75 -0.16 -1.85; Zn 68: 0.57 1.50 -1.12; Zn 21: 0.97 1.06 1.78; O 126: -1.00 0.95 1.98; O 141: 1.76 -2.39 0.21; O 146: 1.13 2.45 0.47; Zn 49: 3.03 -1.45 -1.00; O 78: -1.03 -2.22 1.25; Zn 25: -2.14 -0.62 1.63; O 122: -0.60 -2.21 -1.62; O 98: -1.37 2.39 -0.91; O 136: 2.29 -0.21 2.45; Zn 60: 0.80 -1.62 -2.95; O 102: -3.13 -0.38 -0.14; Zn 28: -1.55 2.65 1.05; Zn 34: -2.77 1.14 -1.30; Zn 23: -2.47 -1.51 -1.60; O 114: 4.22 -0.55 0.32; O 108: 0.54 2.08 -2.97; Zn 24: 1.90 0.79 -3.56; O 104: -2.36 -0.05 -2.88; Zn 57: 4.41 1.36 0.45; Ga 7: 3.94 -0.96 2.14; Ga 8: 3.42 -3.20 -2.56", "about_this_form": ["A wider search in r²SCAN has since found a lower form at this site and charge.", "In r²SCAN this form's highest filled level lies over the conduction edge or within 0.3 eV of it, so in a larger cell the band may take its electrons.", "Its H is bonded as at charge +1, and metals nearby trap the two further electrons. Except in Ga-rich films with no In, such forms nearly always lie over their site's form at +1 in HSE06, even with the Fermi level at the conduction edge."], "nuclei": [{"nucleus": "²H of atom 149", "is": "an H on metal", "neighbours_(and_how_many_O_each_metal_has)": "Ga at 1.59 Å (3 O), Zn at 1.96 Å (4 O); nearest O at 2.42 and 2.55 Å", "C_Q_MHz": {"r²SCAN": 0.075, "LAK": 0.078, "HSE06": 0.077}, "η": {"r²SCAN": 0.1, "LAK": 0.1, "HSE06": 0.09}}, {"nucleus": "¹⁷O of atom 96", "is": "the most changed O within 4 Å", "neighbours_(and_how_many_O_each_metal_has)": "Zn at 1.97 Å (4 O), Zn at 2.00 Å (3 O), Zn at 2.06 Å (4 O), Zn at 2.16 Å (4 O)", "from_the_defect_Å": 1.76, "in_the_perfect_film": "Ga at 1.92 Å (4 O), Zn at 1.93 Å (4 O), Zn at 2.10 Å (4 O), Zn at 2.13 Å (4 O)", "moved_from_there_Å": 1.58, "in_the_perfect_film_in_r²SCAN": {"C_Q_MHz": -3.91, "η": 0.93}, "C_Q_MHz": {"r²SCAN": 1.55, "LAK": 1.43, "HSE06": 1.59}, "η": {"r²SCAN": 0.97, "LAK": 0.94, "HSE06": 0.94}}, {"nucleus": "⁷¹Ga of atom 1", "is": "the nearest metal to an H on metal", "neighbours": "O at 1.79, 1.86 and 1.90 Å; H at 1.59 Å; nearest metal Zn at 3.00 Å", "from_the_defect_Å": 1.59, "in_the_perfect_film": "O at 1.82, 1.83, 1.87 and 1.89 Å; nearest metal Zn at 2.63 Å", "moved_from_there_Å": 0.23, "in_the_perfect_film_in_r²SCAN": {"C_Q_MHz": -13.7, "η": 0.66}, "C_Q_MHz": {"r²SCAN": -20.0, "LAK": -20.0, "HSE06": -20.6}, "η": {"r²SCAN": 0.61, "LAK": 0.61, "HSE06": 0.62}}, {"nucleus": "⁷¹Ga of atom 8", "is": "a metal with a share of the trapped electrons", "neighbours": "O at 1.88, 1.89 and 1.97 Å; nearest metal Zn at 2.38 Å", "from_the_defect_Å": 4.63, "in_the_perfect_film": "O at 1.82, 1.83, 1.90 and 1.92 Å; nearest metal Zn at 2.81 Å", "moved_from_there_Å": 0.27, "s_electrons_gained_in_r²SCAN": 0.14, "in_the_perfect_film_in_r²SCAN": {"C_Q_MHz": -21.3, "η": 0.86}, "C_Q_MHz": {"r²SCAN": -24.6, "LAK": -26.1, "HSE06": -26.4}, "η": {"r²SCAN": 0.88, "LAK": 0.84, "HSE06": 0.85}}, {"nucleus": "⁶⁷Zn of atom 49", "is": "a metal with a share of the trapped electrons", "neighbours": "O at 1.99, 1.99 and 2.00 Å; nearest metal Ga at 2.38 Å", "from_the_defect_Å": 2.64, "in_the_perfect_film": "O at 1.90, 1.93, 2.01 and 2.03 Å; nearest metal Ga at 2.63 Å", "moved_from_there_Å": 0.71, "s_electrons_gained_in_r²SCAN": 0.06, "in_the_perfect_film_in_r²SCAN": {"C_Q_MHz": 17.9, "η": 0.96}, "C_Q_MHz": {"r²SCAN": -9.7, "LAK": -10.6, "HSE06": -11.3}, "η": {"r²SCAN": 0.55, "LAK": 0.54, "HSE06": 0.5}}], "other_atoms_within_4_Å": {"columns": "the atom (and its neighbours), its distance from the defect in Å, C_Q in MHz in the perfect film in r²SCAN, the same here in r²SCAN, LAK and HSE06, and η here in r²SCAN", "rows": ["Zn 68 (4 O and 1 H, was 4 O) 1.77 -22.0 -23.6 -23.9 -24.3 0.94", "Zn 21 (4 O, was 5 O) 2.28 -12.5 22.7 23.2 23.2 0.45", "O 126 (Zn4) 2.42 1.01 1.37 1.33 -1.37 0.96", "O 141 (GaZn2) 2.56 2.85 4.35 4.00 4.53 0.65", "O 146 (GaZn2) 2.61 -3.88 4.62 4.37 4.77 0.90", "O 78 (GaZn3) 2.75 3.66 3.15 2.95 3.30 0.20", "Zn 25 (4 O) 2.76 16.7 16.7 17.2 16.9 0.44", "O 122 (GaZn3) 2.81 2.80 2.54 2.38 2.63 0.88", "O 98 (Zn4) 2.90 -1.84 -1.82 -1.71 -1.88 0.62", "O 136 (GaZn2) 3.08 -4.94 -5.36 -5.12 -5.53 0.72", "Zn 60 (4 O) 3.09 29.1 18.3 18.6 18.5 0.85", "O 102 (Zn4) 3.15 2.79 2.89 2.69 3.00 0.68", "Zn 28 (4 O) 3.24 -18.1 18.7 19.1 19.2 0.83", "Zn 34 (4 O) 3.26 19.2 20.2 20.4 20.4 0.58", "Zn 23 (4 O) 3.31 16.4 14.9 15.1 15.3 0.77", "O 114 (GaZn3) 3.40 -1.65 2.88 2.73 2.98 0.73", "O 108 (Zn4) 3.42 -1.14 -1.62 -1.52 -1.65 0.88", "Zn 24 (4 O) 3.51 24.2 -23.8 -24.0 -25.1 0.49", "O 104 (Zn4) 3.72 3.30 3.60 3.39 3.71 0.44", "Zn 57 (4 O) 3.83 19.3 -21.4 -21.7 -22.4 0.95", "Ga 7 (4 O) 3.99 -16.5 -13.4 -13.4 -14.0 0.45"]}, "run_times": ["r²SCAN ground state, with core levels and field gradients, in VASP, 2 runs (150 atoms): 395 to 409 s each on 16 vCPUs (AMD EPYC, Intel Xeon).", "LAK ground state, with core levels and field gradients, in VASP (150 atoms): 345 s on 16 vCPUs (Intel Xeon).", "HSE06 ground state, with core levels and field gradients, in VASP (150 atoms): 2,402 s on 16 vCPUs (Intel Xeon)."]}